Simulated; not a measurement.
{"formula": "Ba6Ni25S27", "space_group": "Pm-3m", "property": "phonon-limited electrical resistivity", "method": {"name": "An attempt at harmonic phonons and their coupling to each spin's electrons by linear response in PBEsol, without spin–orbit coupling", "program": "dft", "known_error": "It leaves out magnons and disorder of the spins, and in our tests it gave 0.24 to 0.79 times the measured resistivities of seven magnets that are ordered at 300 K, and Fe's current a polarisation of 21%, against 77% measured in a film (arXiv:2412.20531)."}, "notes": ["It's in PBEsol since we don't run r²SCAN's linear response on magnets.", "The remaining notes are on the crystal's structure and ground state.", "r²SCAN can give a metal moments that are too large, or that the real one lacks, and can choose the wrong order."], "caution": "The crystal's structure or ground state is in some doubt; see the notes after the results.", "structure": {"cell": {"a": 10.02}, "sites": [["Ba", "6e", 0.3054, 0, 0], ["Ni", "1b", 0.5, 0.5, 0.5], ["Ni", "24m", 0.366, 0.366, 0.1404], ["S", "1a", 0, 0, 0], ["S", "6f", 0.2567, 0.5, 0.5], ["S", "8g", 0.2225, 0.2225, 0.2225], ["S", "12h", 0.2636, 0.5, 0]], "relaxed_in": "r²SCAN", "starting_structure": "a measured one from the Crystallography Open Database"}, "values": {"resistivity_300K_microohm_cm": null}, "ground_state": {"method": "r²SCAN", "program": "dft", "energy_above_hull_meV_per_atom": 41, "magnetic_order": "ferrimagnetic", "kind_of_order_is_decided_in_this_method": false}, "notes_on_the_results": {"notes": ["No value is given. PBEsol loses its moments, so the response would be of another state than the ground state's. Either state may be the real one.", "The remaining notes are on the crystal's structure and ground state.", "The magnetic order is undecided, since the lowest states are too close to rank with confidence."]}, "run_times": {"this_property": ["PBEsol single point, 3 runs (58 atoms): from 16 s (3×3×3 k-mesh, spin-polarised) to 41 s (5×5×5 k-mesh, spin-polarised) on 16 vCPUs (AMD EPYC), summing to 78 s.", "PBEsol relaxation (58 atoms, 54 k-points, 6 steps): 30 s on 16 vCPUs (AMD EPYC).", "Together these used 29 vCPU-minutes."]}}